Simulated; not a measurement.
{"formula": "K2SnCl4·H2O", "space_group": "Pnma", "property": "surface energy and band edges", "of": {"face": "(0 0 1)", "termination": "2 Cl, with 2 K at 0.54 Å beneath it as cut"}, "method": {"name": "r²SCAN on a slab, with HSE06 for the band edges that are marked so", "program": "dft", "known_error": "In our tests on ten faces, ionisation energies were on average 0.4 eV off in HSE06 and 0.8 in r²SCAN, and up to 1.1 and 1.7 too low (MgO), and seven faces' affinities 0.3 and 0.4 eV off on average, and up to 0.9 and 1.2; the surface energy is untested."}, "notes": ["The band edges are the crystal's own, and leave out the face's states in the gap.", "The cut breaks 10.9 K–Cl (3.23 to 3.28 Å) bonds per nm², for the two new faces together.", "The slab is bare and stoichiometric. A learned potential (PET-OMat) chose its cut and starting positions, from which r²SCAN relaxed it, with its middle held. A reconstruction may have been missed.", "The values leave out spin–orbit coupling.", "The remaining notes are on the crystal's structure and ground state.", "The gap in r²SCAN is typically 20 to 30% too narrow, by our tests."], "values": {"surface_energy_J_per_m2": 0.23, "ionisation_energy_eV": 6.1, "electron_affinity_eV": 1.96, "ionisation_energy_hse06_eV": 6.49, "electron_affinity_hse06_eV": 1.79, "gap_at_face_eV": 3.93, "filled_surface_states_above_valence_top_eV": 0.22, "tensile_surface_stress_averaged_over_directions_N_per_m": -0.1, "outer_atoms_move_out_from_slab_middle_A": {"Cl": -0.01}}, "structure": {"cell": {"a": 11.996, "b": 9.142, "c": 8.309}, "sites": [["K", "8d", 0.1856, 0.0189, 0.1411], ["Sn", "4c", 0.012, 0.25, 0.4923], ["O", "4c", 0.0434, 0.25, 0.0568], ["H", "4c", 0.0482, 0.25, 0.9405], ["H", "4c", 0.4639, 0.25, 0.4201], ["Cl", "4c", 0.27, 0.25, 0.4088], ["Cl", "4c", 0.3068, 0.25, 0.9024], ["Cl", "8d", 0.0564, 0.0544, 0.7062]], "relaxed_in": "r²SCAN", "starting_structure": "a measured one from the Crystallography Open Database", "slab": {"atoms": 120, "thickness_A": 24.9, "surface_cell": {"a": 9.14, "b": 12.0, "gamma": 90.0}}}, "ground_state": {"method": "r²SCAN", "program": "dft", "energy_above_hull_meV_per_atom": 0, "magnetic_order": "none"}, "notes_on_the_results": {"notes": ["Another cut of this face gives 0.21 J/m²."]}, "run_times": {"this_property": ["The learned potential PET-OMat, first guess at the structure, which DFT may not use (40 atoms): 11 s on 4 vCPUs (Intel Xeon).", "The learned potential PET-OMat, screening and relaxations of candidate slabs, 4 runs: from 2.9 min (at most 128 atoms, 1 face) to 17 min (at most 128 atoms, 13 faces) on 16 vCPUs, summing to 31 min.", "r²SCAN relaxation in a fixed cell, 9 runs (4 k-points, cell with vacuum): from 31 s (40 atoms, 7 steps) to 1.7 min (120 atoms, 7 steps) on 16 vCPUs (AMD EPYC), summing to 11 min.", "r²SCAN single point, 14 runs: from 11 s (40 atoms, 3×3×3 k-mesh) to 72 s (120 atoms, 6 k-points, cell with vacuum) on 16 vCPUs, summing to 7.4 min.", "r²SCAN single point, 3 runs (40 atoms): from 29 s (18 k-points) to 35 s (4 k-points, cell with vacuum) on 4 vCPUs (AMD EPYC), summing to 95 s.", "r²SCAN single point with band energies, 4 runs (cell with vacuum): from 59 s (80 atoms, 9 k-points, bands at 14 k-points) to 2.5 min (120 atoms, 6 k-points, bands at 12 k-points) on 16 vCPUs (AMD EPYC), summing to 7.3 min.", "r²SCAN single point with band energies (40 atoms, 8 k-points, bands at 1 k-point): 21 s on 4 vCPUs (AMD EPYC).", "HSE06 single point with band energies (40 atoms, 8 k-points, bands at 4 k-points): 34 s on 32 vCPUs (AMD EPYC).", "HSE06 single point, 4 runs (cell with vacuum): from 56 s (40 atoms, 4 k-points) to 3.0 min (80 atoms, 4 k-points) on 16 vCPUs (AMD EPYC), summing to 8.0 min.", "Together these used 18 vCPU-hours.", "These runs were for 5 cuts of its faces together."]}}